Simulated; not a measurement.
{"formula": "SrCaAgAu", "space_group": "F-43m", "property": "Mössbauer parameters", "of": {"nucleus": "197Au"}, "method": {"name": "r²SCAN", "program": "dft", "known_error": "In our tests on ten salts, and no alloy, its splittings missed the measured ones by 0.4 mm/s on average, and by as much where they were small."}, "notes": ["The parameters are for atoms at rest. They are calculated with harder PAW data than usual. Velocities are for the γ ray of 77.3 keV.", "The line was fitted to shifts from −1.47 to +2.45 mm/s, so one outside that range may be further off.", "The values leave out spin–orbit coupling."], "structure": {"cell": {"a": 7.494}, "sites": [["Sr", "4a", 0, 0, 0], ["Ca", "4b", 0.5, 0.5, 0.5], ["Ag", "4c", 0.25, 0.25, 0.25], ["Au", "4d", 0.75, 0.75, 0.75]], "relaxed_in": "r²SCAN", "starting_structure": "a calculated one from the Alexandria database"}, "values": {"sites": {"Au": {"isomer_shift_mm_per_s": null, "quadrupole_splitting_mm_per_s": 0}}}, "ground_state": {"method": "r²SCAN", "program": "dft", "energy_above_hull_meV_per_atom": 74, "magnetic_order": "none"}, "notes_on_the_results": {"notes": ["At Au the isomer shift comes out as +6.36 mm/s.", "By Löwdin's projections, Au's d orbitals hold 9.71 electrons. These counts move charge from anions to cations, so they compare only between sites with like neighbours, and to about 0.03 electron.", "The isomer shift is against a source in Pt, from the density at the nucleus by a straight line that is fitted to the measured shifts of 12 sites. It misses those by nearly a fifth of their range, so the shift isn't given as a value."]}, "run_times": {"this_property": ["r²SCAN single point with electric field gradients, 2 runs (4 atoms, 800 eV cutoff): 33 s (16×16×16 k-mesh) and 59 s (21×21×21 k-mesh) on 4 vCPUs (AMD EPYC).", "r²SCAN single point (4 atoms, 2,000 k-points): 8 s on 4 vCPUs (AMD EPYC).", "Together these used 6.7 vCPU-minutes."]}}